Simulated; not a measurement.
{"formula": "Rb2NiTiS4", "space_group": "P-1", "property": "effective masses", "method": {"name": "r²SCAN+rVV10 without spin–orbit coupling or phonons, as the bare bands' conductivity masses, averaged over each edge's carriers at 300 K", "program": "The DFT code and BoltzTraP2 26.3.1"}, "notes": ["A carrier's mass is the harmonic mean over directions.", "The distance to the next band is the least at one k-point, among the states within 0.1 eV of the edge.", "A density-of-states mass is that of one band with both spins which would hold as many carriers.", "The moments are held in their order, which a real crystal may have lost at 300 K. Another order, even of nearly the same energy, can halve or double a heavy mass.", "Values are capped at 50 mₑ. A heavier mass is only rough, and the interpolation's noise can make it far too light.", "Coordinates of k are in the reciprocal axes of the conventional cell.", "The remaining notes are on the crystal's structure and ground state.", "Without a U, the gap in r²SCAN+rVV10 of a compound with moments on an open d shell can be several times too narrow.", "r²SCAN+rVV10 can choose the wrong magnetic order, or give one to a crystal that really has none."], "caution": "Some of these results are doubtful; see the notes after them.", "values": {"electron_mass_mₑ": 29, "electron_masses_by_direction_mₑ": {"along a": 17, "at 14° from the normal to the ac plane": 29, "at 2° from the normal to the ab plane": "over 50"}, "electron_density_of_states_mass_mₑ": 14, "effective_density_of_conduction_states_at_300_K_per_cm3": 1.3e+21, "conduction_bottom_at": "near k = (−0.33, 0.31, 0.11)", "distance_to_the_next_conduction_band_of_its_spin_eV": 0.0, "distance_to_the_conduction_bottom_of_the_other_spin_eV": 0.01, "hole_mass_mₑ": 23, "hole_masses_by_direction_mₑ": {"at 12° from the normal to the bc plane": 13, "at 4° from b": 23, "at 5° from the normal to the ab plane": "over 50"}, "hole_density_of_states_mass_mₑ": 11, "effective_density_of_valence_states_at_300_K_per_cm3": 9.4e+20, "valence_top_at": "near k = (−0.33, 0.31, 0.11)", "distance_to_the_next_valence_band_of_its_spin_eV": 0.0, "distance_to_the_valence_top_of_the_other_spin_eV": 0.01}, "structure": {"cell": {"a": 7.141, "b": 10.687, "c": 12.121, "alpha": 100.51, "beta": 95.13, "gamma": 104.97}, "sites": [["Rb", "2i", 0.0217, 0.2707, 0.1049], ["Rb", "2i", 0.1457, 0.8983, 0.6041], ["Rb", "2i", 0.3449, 0.5963, 0.394], ["Rb", "2i", 0.4687, 0.2175, 0.8954], ["Ni", "2i", 0.1934, 0.4405, 0.7657], ["Ni", "2i", 0.3197, 0.0654, 0.2655], ["Ti", "2i", 0.0656, 0.8115, 0.2496], ["Ti", "2i", 0.4399, 0.6864, 0.7496], ["S", "2i", 0.0297, 0.9643, 0.1499], ["S", "2i", 0.0615, 0.616, 0.1398], ["S", "2i", 0.1423, 0.5785, 0.6504], ["S", "2i", 0.1842, 0.2438, 0.6515], ["S", "2i", 0.324, 0.2673, 0.3609], ["S", "2i", 0.3576, 0.9101, 0.3601], ["S", "2i", 0.4481, 0.8878, 0.8494], ["S", "2i", 0.4943, 0.5467, 0.8597]], "relaxed_in": "r²SCAN+rVV10", "starting_structure": "a calculated one from the Alexandria database"}, "ground_state": {"method": "r²SCAN+rVV10", "program": "dft", "energy_above_hull_meV_per_atom": 31, "magnetic_order": "ferrimagnetic"}, "notes_on_the_results": {"notes": ["Electrons, whose edge lies at a point near k = (−0.33, 0.31, 0.11): 17.2 mₑ along a, 28.8 at 14° from the normal to the ac plane and 88 at 2° from the normal to the ab plane, with a harmonic mean of 28.8. Their density-of-states mass, that of one band with both spins which would hold as many carriers as all their valleys do, is 13.9 mₑ. At the edge's own wavevector, the next band of its spin lies 0.06 eV higher. Among the states within 0.1 eV of the edge, that vertical distance falls to zero. The other spin's edge lies about 0.01 eV higher.", "Holes, whose edge lies at a point near k = (−0.33, 0.31, 0.11): 12.8 mₑ at 12° from the normal to the bc plane, 23.4 at 4° from b and 86 at 5° from the normal to the ab plane, with a harmonic mean of 22.6. Their density-of-states mass, that of one band with both spins which would hold as many carriers as all their valleys do, is 11.2 mₑ. At the edge's own wavevector, the next band of its spin lies 0.15 eV lower. Among the states within 0.1 eV of the edge, that vertical distance falls to zero. The other spin's edge lies about 0.01 eV lower.", "HSE06 puts the valence top at Γ, so the holes' masses may differ from these.", "The gap of these bands, 1.15 eV, is well under HSE06's, 2.54, but HSE06 can overstate the gaps of such compounds, so either may be the nearer.", "The remaining notes are on the crystal's structure and ground state.", "The crystal's relaxation began in space group Fddd with 16 atoms in the primitive cell, and didn't keep that symmetry.", "Its opposed Ni moments are equal, as in an antiferromagnet, and it counts as ferrimagnetic only because no symmetry relates their sites."], "on_the_method": {"known_error": "We have no test on magnets or on bands as narrow as its electrons' and holes', whose masses depend strongly on the functional, and whose real carriers often hop as small polarons."}}, "run_times": {"this_property": ["r²SCAN+rVV10 single point with band energies, 7 runs (32 atoms, 60 k-points, spin-polarised): from 67 s (bands at 2 k-points) to 7.4 min (bands at 160 k-points) on 16 vCPUs, summing to 28 min.", "BoltzTraP2, band interpolation and Boltzmann transport (32 atoms, 28 bands, 232 irreducible k-points): 4 s on 4 vCPUs (AMD EPYC).", "Together these used 7.5 vCPU-hours."]}}